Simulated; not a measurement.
{"formula": "TmAcWO6", "space_group": "P312", "property": "point defect", "of": {"defect": "Ac on Tm's site"}, "method": {"name": "r²SCAN supercell at one k-point, searched from several starting structures in PBEsol, corrected for its size, and set against HSE06's band edges", "program": "VASP 6.6.1, with our DFT code for the band edges and the permittivity, and pydefect 0.10.1 for the correction", "known_error": "This sort of defect wasn't checked systematically, but donors' levels deeper than 0.1 eV were 0.4 eV from measured ones on average, and anion vacancies' 0.6 eV; formation energies were 0.5 eV off for Schottky and Frenkel pairs, nearly all in halides, and a like calculation of neutral oxygen vacancies was 0.8 eV off."}, "notes": ["Charges from +2 to −2 were calculated, in a supercell of 54 atoms whose images lie 9.5 Å apart. There, at one mean-value k-point, away from Γ, VASP relaxed 18 defect structures with PBEsol, and then, with r²SCAN, the best at each charge that the defect held. A relaxation stops, often at its first step in the second functional, once it is predicted to gain under 4 meV more in the first or 8 meV in the second, and that gain is counted. One that runs out of steps may have up to 50 meV left. The size correction (after Kumagai and Oba) uses a static permittivity of 22 to 23 by axis.", "An electron that might trap itself beside it wasn't sought. Only the nearest neighbours are listed, so longer bonds may be left out.", "The remaining notes are on the crystal's structure and ground state.", "Tm is calculated as trivalent, with its 4f electrons held in the core, so their moment and levels are left out. Its PAW file is pslibrary's, regenerated with an added f projector that was set by agreement with VASP.", "Tm's empty 4f level may really lie below the conduction band, and narrow the gap.", "The gap in r²SCAN is usually too narrow, unless a real 4f level lies inside it.", "With spin–orbit coupling a gap in r²SCAN is usually too narrow, so it needn't be nearer the real one than the gap without.", "The ground state's values with spin–orbit coupling are our DFT code's without it, plus the changes that VASP finds in r²SCAN, since our DFT code can't add it with our PAW files that hold 4f electrons in the core."], "caution": "Some of these results are doubtful; see the notes after them.", "structure": {"cell": {"a": 5.498, "c": 5.224}, "sites": [["Tm", "1a", 0, 0, 0], ["Ac", "1d", "1/3", "2/3", 0.5], ["W", "1e", "2/3", "1/3", 0], ["O", "6l", 0.3692, 0.0546, 0.7906]], "relaxed_in": "r²SCAN", "starting_structure": "a calculated one from the Alexandria database"}, "values": {"stable_charges": null, "transition_levels": null, "formation_energy_with_fermi_level_at_valence_band_top_eV": null, "formation_energy_with_fermi_level_in_mid_gap_eV": null}, "ground_state": {"method": "r²SCAN", "program": "our DFT code", "energy_above_hull_meV_per_atom": 65, "magnetic_order_without_4f_moments": "none"}, "notes_on_the_results": {"notes": ["The band edges are HSE06's, by our DFT code, 4.7 eV apart. Aligned by the mean electrostatic potential, HSE06's valence-band top lies 0.70 eV below r²SCAN's, and its conduction-band bottom 0.42 eV above r²SCAN's, whose gap is 3.56 eV with the supercell's settings. These values leave out spin–orbit coupling, which narrows the ground state's gap by 0.13 eV. The 4f electrons of Tm are held in the core, so any band edge, level or trapping that they would bring is left out. Unless it is said below, a deep level stays put while those edges move, so its depth changes by that edge's shift.", "The defect's levels aren't settled, since at a charge of +2 the whole cell rearranged. Started from the same rearrangement, the perfect supercell gains nothing that matters in PBEsol, so the rearrangement is the defect's own, and reaches too far for this cell.", "The study goes on without counting those runs of the defect, so none of the numbers below is settled. As the Fermi level rises through the gap, the defect's charge goes from +1 to 0. (+1/0) lies 1.19 eV above the valence-band top and 3.49 eV below the conduction-band bottom: its hole traps itself on a pair of O that were 2.65 Å apart. That comes from the closed shell's own orbital, counted from the band edge, which avoids the self-interaction that spreads such a carrier. This level moves with that edge, so HSE06's shift is no part of its depth. This study doesn't try the perfect crystal, which may trap a hole as deeply by itself.", "At a charge of 0, it has 6 O at 2.38 to 2.46 Å, where Tm had 6 O at 2.19 Å, and lies 0.3 Å off the site. At a charge of +1 the defect has the trapped hole. It is shared by two O, which close from 2.65 to 2.29 Å and hold 47% and 33% of its orbital.", "Formation energy, not settled: 1.61 eV with the Fermi level in mid-gap (0.42 eV at the valence-band top and 1.61 eV at the conduction-band bottom), under the conditions of growth that favour the defect most, with chemical potentials, counted from the elements at 0 K, of −4.23 eV for Ac and −4.84 eV for Tm, in equilibrium with solid Ac₂WO₆ (structure by analogy), solid Ac₂W₂O₉ (structure by analogy) and solid Tm₆WO₁₂ from the Materials Project. These energies put the crystal 65 meV per atom above its competing phases of other formulas, so it is taken as level with them, which narrows the chemical potentials' range or fixes them.", "At a charge of +1 the defect can capture an electron from the conduction-band bottom, which frees 3.49 eV. Its luminescence isn't settled, since its levels aren't, so these numbers are only for information. The atoms then move, by 8.8 amu^½ Å in mass-weighted distance, and give 1.40 eV to phonons, so the emission peaks at 2.09 eV. Of that relaxation, 0.43 eV is the correction for the cell's size, mostly for the ions' polarisation beyond it. The motion and its forces are only those within the cell. By the forces that set off that motion, the phonons' mean energy is 52 meV, and so the Huang–Rhys factor is 27. That makes the band 0.63 eV wide at half its height in the cold, and 0.73 eV at 300 K. The two states' parabolas cross 0.78 eV up, which is the classical barrier to capture without light. Any error in HSE06's gap passes into these energies.", "At a charge of +2 at least one starting structure didn't settle, or rearranged the whole cell, and is left out.", "These further numbers aren't settled. A state at a charge of +2 isn't counted, since this method can't put a further, loosely held hole on the same footing as the trapped first one. A state at a charge of +2 isn't counted, since the whole cell rearranged. If they are counted, then by r²SCAN's own states, at +2, +1 and 0, without the trapped one, (+2/+1) lies 0.42 eV above the valence-band top, and the uncounted state at a charge of +2 misses being stable by 0.40 eV.", "The remaining notes are on the crystal's structure and ground state.", "The ground state's band edges weren't searched for again with spin–orbit coupling, so its gap with that may be too wide."]}, "run_times": {"this_property": ["Our DFT code, r²SCAN single point (9 atoms, 81 k-points): 8 s on 4 vCPUs (Intel Xeon).", "Our DFT code, HSE06 single point with band energies (9 atoms, 4×4×4 k-mesh, bands at 1 k-point): 1.9 min on 16 vCPUs (Intel Xeon).", "Our DFT code, r²SCAN single point with band energies (9 atoms, 150 k-points, bands at 4 k-points): 15 s on 4 vCPUs (Intel Xeon).", "Our DFT code, r²SCAN DFPT Γ-point phonons, permittivity and Born charges with their ground state (9 atoms, 81 k-points, 160-point k-mesh for the field's response in a reduced basis, 432-point k-mesh for the sum of the electric susceptibility): 3.6 min on 16 vCPUs (Intel Xeon).", "pydefect, finite-size charge corrections, 25 runs: 2 to 6 s each on 4 vCPUs (AMD EPYC), summing to 75 s.", "Its runs, timed or not, include those on the perfect crystal, and any on an element, but not those behind its hull of competing phases."]}}